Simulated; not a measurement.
{"formula": "Mo4CrSi3", "space_group": "I4/mcm", "property": "surface energy and work function", "of": {"face": "(1 0 0)", "termination": "Mo, with Si at 1.08 Å beneath it as cut"}, "method": {"name": "r²SCAN on a slab", "program": "dft", "known_error": "In our r²SCAN tests on four faces of Fe and Ni, work functions were 0.25 to 1.0 eV too low, and Fe's mean surface energy matched measurement; other magnets' are untested."}, "notes": ["The slab was started in the crystal's magnetic order, and no other was tried at the face.", "The surface stress is rough: in our test on one face of a metal, it went from 0.8 to 1.9 N/m with the mesh and the thickness.", "The moments are sizes, for each element's outermost atoms, however deep those lie. Each is within a sphere whose radius is about 0.4 of its atom's shortest bond, so a change in that bond at the face changes the value by that alone.", "The cut isn't flat, but goes round some atoms.", "The cut breaks 34.7 Mo–Mo (3.12 to 3.25 Å) and 34.7 Mo–Si (2.56 to 2.59 Å) bonds per nm², for the two new faces together.", "The slab is bare and stoichiometric. A learned potential (PET-OMat) chose its cut and starting positions, from which r²SCAN relaxed it. A reconstruction may have been missed, and no other thickness was tried.", "The remaining notes are on the crystal's structure and ground state.", "r²SCAN can give a metal moments that are too large, or that the real one lacks, and can choose the wrong order."], "values": {"surface_energy_J_per_m2": 2.56, "work_function_eV": 4.06, "tensile_surface_stress_averaged_over_directions_N_per_m": 2.7, "outer_atoms_move_out_from_slab_middle_A": {"Mo": -0.31}, "moment_within_spheres_of_topmost_atoms_μB": {"Cr": 2.06}, "their_moment_within_spheres_in_the_crystal_μB": {"Cr": 2.17}}, "structure": {"cell": {"a": 9.6, "c": 4.805}, "sites": [["Mo", "16k", 0.0792, 0.2259, 0], ["Cr", "4b", 0, 0.5, 0.25], ["Si", "4a", 0, 0, 0.25], ["Si", "8h", 0.1617, 0.6617, 0]], "relaxed_in": "r²SCAN", "starting_structure": "a guess, made by putting other elements into another crystal's structure, and relaxing or resizing it with learned potentials", "slab": {"atoms": 96, "thickness_A": 14.4, "surface_cell": {"a": 4.81, "b": 19.2, "gamma": 90.0}}}, "ground_state": {"method": "r²SCAN", "program": "dft", "energy_above_hull_meV_per_atom": 0, "magnetic_order": "antiferromagnetic"}, "run_times": {"this_property": ["The learned potential PET-OMat, first guess at the structure, which DFT may not use (32 atoms): 13 s on 4 vCPUs (AMD EPYC).", "The learned potential PET-OMat, screening and relaxations of candidate slabs, 4 runs: from 50 s (at most 96 atoms, 1 face) to 2.7 min (at most 96 atoms, 5 faces) on 16 vCPUs (AMD EPYC), summing to 5.7 min.", "r²SCAN relaxation in a fixed cell, 4 runs (spin-polarised, cell with vacuum): from 80 s (32 atoms, 64 k-points, 5 steps) to 6.0 min (96 atoms, 16 k-points, 5 steps) on 16 vCPUs, summing to 14 min.", "r²SCAN single point, 8 runs (spin-polarised): from 2.2 min (32 atoms, 720 k-points) to 6.6 min (96 atoms, 36 k-points, cell with vacuum) on 16 vCPUs, summing to 29 min.", "Together these used 13 vCPU-hours.", "These runs were for 4 cuts of its faces together."]}}